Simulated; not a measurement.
{"material": "amorphous Si₈₁La₁₄Al₅ oxynitride with 19% N", "nominal_atomic_percent": {"Al": 1.82, "La": 5.11, "N": 12.07, "O": 51.43, "Si": 29.57}, "how_its_cells_were_made": "The learned potential PET-MAD-S 1.6 cooled 6 melts of about 100 atoms (starting temperature 3900 to 4500 K) at 87 to 98 K/ps, with its pressure corrected to DFT's, to 45% of their starting temperature, and then to 300 K in a few ps. VASP, in r²SCAN+rVV10 without spin, then relaxed each glass's atoms and volume at 0 K. Springs kept the hot anions from pairing. So fast a quench leaves more disorder than a real glass has, and the composition may really crystallise or unmix.", "cell": "Number 6 of 6. One cell's values scatter about the glass's.", "atoms_in_the_cell": {"Al": 2, "La": 5, "N": 11, "O": 50, "Si": 28}, "structure": {"method": "A learned potential's quench, last relaxed in r²SCAN+rVV10 by our DFT code.", "cubic_cell_side_angstrom": 10.789, "positions_angstrom": {"Al": [[2.49, 6.01, 5.64], [3.66, 0.12, 0.67]], "La": [[2.37, 8.57, 3.82], [0.77, 5.48, 9.55], [4.12, 0.66, 6.9], [7.4, 0.71, 10.2], [2.63, 4.85, 1.98]], "N": [[5.74, 10.43, 3.15], [9.38, 4.03, 10.08], [10.48, 1.89, 10.46], [4.69, 2.22, 9.12], [2.47, 1.06, 10.36], [7.4, 8.93, 10.24], [0.88, 0.97, 1.87], [1.74, 4.44, 6.14], [7.92, 6.19, 0.34], [7.11, 2.2, 3.67], [2.07, 3.08, 3.46]], "O": [[9.44, 2.98, 2.05], [4.79, 4.1, 0.27], [7.13, 3.97, 1.42], [5.14, 8.0, 4.03], [8.31, 1.97, 8.68], [3.54, 1.07, 2.16], [1.89, 7.64, 6.18], [6.05, 8.37, 1.54], [6.35, 9.67, 5.8], [8.34, 8.06, 6.77], [0.6, 2.35, 5.68], [2.9, 9.7, 7.7], [6.78, 4.24, 9.44], [5.96, 4.16, 5.49], [2.26, 6.25, 3.9], [1.62, 0.38, 4.07], [0.04, 3.59, 8.09], [4.58, 7.87, 10.29], [3.88, 7.08, 1.95], [8.34, 8.96, 4.29], [8.93, 5.72, 5.75], [4.17, 6.08, 5.93], [0.57, 4.39, 0.95], [4.97, 3.61, 2.96], [9.62, 9.79, 8.67], [6.57, 6.2, 6.91], [8.65, 5.96, 8.43], [4.75, 4.68, 8.03], [0.48, 9.79, 6.61], [10.65, 4.49, 4.15], [2.43, 3.85, 9.75], [4.76, 1.9, 5.11], [9.92, 7.75, 10.34], [5.85, 1.77, 1.26], [10.71, 9.47, 3.17], [5.2, 10.36, 10.7], [0.47, 10.01, 10.64], [0.94, 8.15, 8.62], [3.85, 9.86, 5.07], [2.35, 2.17, 7.79], [10.56, 1.25, 7.89], [2.15, 6.78, 0.18], [6.19, 6.03, 2.59], [8.03, 0.74, 1.89], [8.8, 8.2, 1.83], [8.76, 10.61, 6.37], [2.96, 9.28, 1.12], [10.22, 7.15, 3.91], [8.56, 5.45, 3.05], [9.71, 1.08, 3.85]], "Si": [[1.11, 3.61, 4.73], [3.31, 7.81, 0.53], [1.66, 8.83, 7.27], [2.22, 1.5, 2.91], [6.49, 0.93, 2.6], [8.65, 1.91, 2.94], [2.98, 2.36, 9.38], [10.07, 10.64, 7.33], [8.13, 6.47, 6.96], [5.32, 5.23, 6.58], [9.45, 8.43, 3.27], [5.33, 9.6, 4.47], [7.52, 5.47, 1.84], [7.94, 9.32, 5.83], [5.22, 3.81, 9.34], [5.7, 2.98, 4.4], [5.82, 8.85, 0.0], [10.18, 3.32, 0.64], [0.19, 0.29, 3.24], [8.42, 7.84, 0.26], [1.19, 3.07, 7.03], [10.67, 8.97, 9.59], [9.85, 2.46, 8.92], [0.89, 0.79, 0.17], [8.12, 5.09, 9.77], [5.64, 3.37, 1.47], [9.59, 5.67, 4.27], [5.37, 7.39, 2.57]]}}, "density": {"method": "The volume that VASP's r²SCAN+rVV10 gave after the learned potential's quench.", "known_error": "It was 4% from the measured density (root mean square) in 45 oxide glasses and dense films.", "g_per_cm3": 3.29}, "thermal_conductivity": {"method": "Calculated by the harmonic theory of Allen and Feldman, in r²SCAN+rVV10 without spin, by our plane-wave PAW DFT code. That relaxed the cell's atoms again at its volume, to 0.003 eV/Å, and found its force constants by perturbation theory, at 500 eV and Γ. They were interpolated to 4×4×4 wavevectors, with the long-ranged forces of the Born charges. A mode's diffusivity sums its couplings to the others by the heat flux, and we gave that sum's delta function a Gaussian's standard deviation of 1.6 meV, which is four spacings of the lower half of the modes. The modes have Bose–Einstein statistics, and the structure is frozen at every temperature. Anharmonicity, the long free paths of sound waves, any electrons' heat and a film's interfaces are left out.", "known_error": "It usually reads low, and it failed its check on films. For about 55 bulk oxide glasses at room temperature, it gave a median 0.8 of the measured value, and 0.65 to 1.1 for eight in ten. About a quarter of those were measured as diffusivities, which we multiplied by our own heat capacities. For 19 oxide and nitride films the median was 0.8 too, but that range was 0.5 to 1.6, and it predicted the changes between one laboratory's films no better than assuming none. In–Zn and In–Ga–Zn oxides read 0.45 to 0.75, and no oxide of Hf or Zr could be checked. Other temperatures are nearly unchecked, and the cold values can be much lower still, as Si₃N₄'s was at 100 K.", "at_300_k_w_per_m_k": 0.886, "along_x_y_and_z_at_300_k_w_per_m_k": [0.881, 0.903, 0.873], "by_temperature_w_per_m_k": {"100 K": 0.41, "150 K": 0.591, "200 K": 0.72, "250 K": 0.815, "300 K": 0.886, "400 K": 0.983, "500 K": 1.04, "600 K": 1.08}}, "dielectric_response": {"method": "Perturbation theory in r²SCAN+rVV10 by our DFT code, on a shifted 2×2×2 mesh, with the ions' part from the harmonic modes at Γ. One soft mode can dominate that part in a cell.", "known_error": "These weren't themselves checked against measurements. In 356 oxide cells both constants were a median 2% above those of a method in VASP, whose static constant erred by about 25% against measured oxides. That one was 1.6 to 1.8 times too high for five of nine films with much La or Zr, and only 0.4 to 0.6 of the four highest measured constants, those of Nb₂O₅, SrTa₂O₆, LaLuO₃ and a bismuth borate.", "electronic_dielectric_constant": 2.91, "static_dielectric_constant": 8.32, "mean_born_charges_e": {"Al": 2.75, "La": 3.99, "N": -2.16, "O": -1.85, "Si": 3.24}}, "run_times": ["r²SCAN+rVV10 relaxation, perturbation theory with a field and Allen–Feldman sums in our DFT code (96 atoms): 378 s on 16 vCPUs (AMD EPYC)."]}